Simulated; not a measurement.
{"material": "amorphous Ge₂₈Se₅₅Te₁₇", "nominal_atomic_percent": {"Ge": 28.0, "Se": 55.0, "Te": 17.0}, "how_its_cells_were_made": "A learned potential (a NEP) cooled 6 melts of about 100 atoms (starting temperature 1200 K) at 0.7 K/ps, under 0.3 GPa, and another, PET-MAD, annealed them. VASP, in r²SCAN+rVV10 without spin, then relaxed each glass's atoms and volume at 0 K. The melts were cooled under a load, which was chosen to bring six trial glasses near their measured densities. So fast a quench leaves more disorder than a real glass has, and the composition may really crystallise or unmix.", "cell": "Number 6 of 6. One cell's values scatter about the glass's.", "atoms_in_the_cell": {"Ge": 28, "Se": 55, "Te": 17}, "structure": {"method": "A learned potential's quench, last relaxed in r²SCAN+rVV10 by our DFT code.", "cubic_cell_side_angstrom": 14.663, "positions_angstrom": {"Ge": [[5.26, 13.4, 13.2], [8.4, 0.57, 5.01], [8.71, 3.7, 12.59], [8.9, 4.11, 5.17], [13.17, 8.02, 1.4], [1.23, 14.49, 4.56], [0.91, 3.08, 5.97], [12.42, 4.99, 6.22], [3.08, 1.29, 14.39], [11.01, 5.69, 13.55], [2.83, 12.72, 10.23], [7.93, 11.21, 0.61], [9.75, 10.5, 8.21], [13.6, 11.64, 7.46], [5.53, 2.21, 11.98], [10.91, 1.37, 10.57], [12.65, 0.11, 13.72], [2.96, 7.32, 13.39], [9.39, 14.04, 7.72], [0.25, 8.05, 7.44], [5.8, 9.17, 2.64], [1.95, 4.79, 0.23], [6.75, 6.38, 3.4], [6.74, 8.85, 8.79], [2.48, 0.54, 7.92], [4.78, 5.86, 10.17], [14.47, 5.11, 3.11], [10.91, 10.88, 0.33]], "Se": [[12.68, 6.3, 11.96], [0.62, 1.06, 9.23], [5.74, 4.24, 3.45], [9.18, 9.33, 14.54], [11.3, 6.54, 1.1], [2.96, 6.74, 1.06], [14.2, 1.3, 5.19], [7.92, 9.27, 10.8], [2.96, 10.54, 9.28], [2.29, 6.79, 7.14], [0.49, 10.09, 6.29], [11.33, 10.81, 6.53], [10.74, 14.45, 12.32], [2.1, 13.33, 6.46], [5.54, 8.01, 4.68], [12.83, 2.77, 10.68], [3.2, 1.83, 12.11], [14.58, 7.46, 3.23], [1.86, 5.35, 12.57], [8.65, 12.4, 9.22], [6.63, 0.05, 11.76], [14.21, 7.95, 13.92], [3.63, 3.27, 0.9], [9.06, 6.14, 3.95], [9.5, 2.28, 3.76], [8.85, 2.58, 10.44], [0.87, 0.65, 0.31], [8.18, 9.26, 6.94], [11.4, 0.43, 8.42], [10.3, 9.19, 10.13], [6.61, 7.41, 1.26], [6.11, 6.58, 8.34], [3.03, 2.63, 7.01], [14.35, 1.72, 13.12], [9.67, 13.29, 5.46], [14.18, 4.09, 7.59], [14.4, 4.27, 0.9], [6.27, 11.29, 13.57], [4.69, 14.43, 0.59], [5.78, 3.6, 10.03], [8.87, 6.08, 12.56], [4.26, 14.34, 9.21], [1.79, 4.4, 4.2], [3.78, 10.28, 1.93], [12.48, 4.18, 3.98], [6.73, 0.21, 3.34], [6.65, 3.31, 13.76], [7.68, 1.03, 7.23], [10.33, 4.12, 7.07], [10.65, 3.35, 13.93], [12.12, 11.08, 12.99], [0.21, 8.28, 9.82], [7.34, 10.95, 2.9], [9.61, 12.85, 0.82], [3.09, 12.66, 12.59]], "Te": [[3.4, 11.3, 4.17], [12.39, 13.69, 3.16], [5.25, 7.52, 12.14], [2.26, 5.6, 9.42], [12.06, 1.09, 1.44], [11.71, 4.99, 10.06], [6.39, 3.84, 5.86], [13.97, 12.52, 13.97], [4.86, 13.87, 4.81], [0.29, 12.66, 3.04], [12.44, 7.51, 6.6], [12.27, 10.2, 2.43], [3.29, 1.08, 3.55], [5.07, 10.61, 7.88], [0.27, 13.33, 10.05], [13.24, 10.22, 9.82], [1.47, 9.51, 13.38]]}}, "density": {"method": "The volume that VASP's r²SCAN+rVV10 gave after the learned potential's quench.", "known_error": "It was about 4% under the measured density in 32 chalcogenide glasses and films.", "g_per_cm3": 4.5}, "thermal_conductivity": {"method": "Calculated by the harmonic theory of Allen and Feldman, in r²SCAN+rVV10 without spin, by our plane-wave PAW DFT code. That relaxed the cell's atoms again at its volume, to 0.003 eV/Å, and found its force constants by perturbation theory, at 300 eV and Γ. They were interpolated to 4×4×4 wavevectors, with the long-ranged forces of the Born charges. A mode's diffusivity sums its couplings to the others by the heat flux, and we gave that sum's delta function a Gaussian's standard deviation of 0.37 meV, which is four spacings of the lower half of the modes. The modes have Bose–Einstein statistics, and the structure is frozen at every temperature. Anharmonicity, the long free paths of sound waves, any electrons' heat and a film's interfaces are left out.", "known_error": "It usually reads low, and it failed its check on changes. For about 35 chalcogenide glasses and films at room temperature, it gave a median of about 0.75 of the measured value, and 0.6 to 1.15 for eight in ten. Most bulk selenides read about 0.7, as did Ge₂Sb₂Te₅, the best-measured film, while one laboratory's films and two Te-rich glasses mostly read high. It followed the changes among bulk Ge–Ga–Se glasses, but among like tellurides it did worse than assuming none. Other temperatures are unchecked, and many such glasses soften or crystallise below 600 K.", "at_300_k_w_per_m_k": 0.152, "along_x_y_and_z_at_300_k_w_per_m_k": [0.175, 0.158, 0.122], "by_temperature_w_per_m_k": {"100 K": 0.136, "150 K": 0.144, "200 K": 0.148, "250 K": 0.15, "300 K": 0.152, "400 K": 0.153, "500 K": 0.153, "600 K": 0.154}}, "dielectric_response": {"method": "Perturbation theory in r²SCAN+rVV10 by our DFT code, on one shifted k-point, with the ions' part from the harmonic modes at Γ. One soft mode can dominate that part in a cell.", "known_error": "These weren't checked against measurements, and defect levels in a quenched cell's gap can inflate them. In 99 chalcogenide cells the electronic constant was a median 6% above that of a method in VASP, and the static one 9%. In this cell, the program warned that the k-points may be too few for this response.", "electronic_dielectric_constant": 7.97, "static_dielectric_constant": 15.0, "mean_born_charges_e": {"Ge": 2.47, "Se": -1.25, "Te": -0.04}}, "run_times": ["r²SCAN+rVV10 relaxation, perturbation theory with a field and Allen–Feldman sums in our DFT code (100 atoms): 1,023 s on 16 vCPUs (AMD EPYC)."]}